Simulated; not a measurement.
{"formula": "LiMn5Br12", "space_group": "C2/m", "property": "relaxed structure and formation energy", "method": {"name": "r²SCAN+U+rVV10 (U = 1.7 eV on Mn)", "program": "dft", "known_error": "On oxides and halides with a U in our tests, it missed measured formation enthalpies by 0.03 eV per atom and volumes by 2% on average. Its competing phases and elements may have used any of our builds. Put on one zero, their energies agreed within 0.13 meV per atom in nine of ten, but about one magnetic run in fifty ended in another state."}, "notes": ["A learned potential took the relaxation's first steps, and DFT finished it. No distortion of lower symmetry was looked for, except any that an order of spins or orbitals brings, so the crystal may be unstable against one.", "The hull is built from a list of measured and predicted phases of these elements, in the same method. Most of those were relaxed by a learned potential and then loosely by DFT, which in a few left the potential's cell as it was.", "The energies of the metals with a U, and of O₂, F₂ and Cl₂, each have a shift that is fitted to measured formation enthalpies.", "The states at the Fermi level are averaged over about 0.1 eV.", "A label such as Mn1 counts that element's sites, in the structure's order.", "The formation energy is relative to bcc Li, Mn's fitted energy and solid Br₂.", "Our list of phases has no other structure of this formula, so none was compared.", "r²SCAN+U+rVV10 can choose the wrong magnetic order, or give one to a crystal that really has none."], "caution": "Some of these results are doubtful; see the notes after them.", "structure": {"cell": {"a": 6.582, "b": 11.571, "c": 12.607, "beta": 80.89}, "sites": [["Li", "2a", 0, 0, 0], ["Mn", "2d", 0, 0.5, 0.5], ["Mn", "4g", 0, 0.3365, 0], ["Mn", "4h", 0, 0.1665, 0.5], ["Br", "4i", 0.1287, 0, 0.6232], ["Br", "4i", 0.2985, 0, 0.1211], ["Br", "8j", 0.1287, 0.3333, 0.6226], ["Br", "8j", 0.2161, 0.1707, 0.881]], "relaxed_in": "r²SCAN+U+rVV10 (U = 1.7 eV on Mn)", "before_relaxation": {"source": "a guess, made by putting other elements into another crystal's structure, and relaxing or resizing it with learned potentials", "space_group": "C2/m", "cell": {"a": 6.583, "b": 11.503, "c": 13.737, "beta": 90.08}, "sites": [["Li", "2a", 0, 0, 0], ["Mn", "2d", 0, 0.5, 0.5], ["Mn", "4g", 0, 0.333, 0], ["Mn", "4h", 0, 0.1672, 0.5], ["Br", "4i", 0.1667, 0, 0.6106], ["Br", "4i", 0.3452, 0, 0.1083], ["Br", "8j", 0.1665, 0.3333, 0.6116], ["Br", "8j", 0.169, 0.1728, 0.8907]]}}, "values": {"formation_energy_eV_per_atom": -1.226, "energy_above_hull_meV_per_atom": 16, "band_gap_eV": 0.0, "states_at_fermi_level_per_eV_per_atom": 0.39, "unenhanced_sommerfeld_coefficient_mJ_per_K2_per_mol_of_atoms": 0.91, "density_g_per_cm3": 4.35, "volume_Å3_per_atom": 26.34, "magnetic_order": "ferromagnetic", "kind_of_order_is_decided_in_this_method": false, "net_moment_μB_per_formula_unit": 24.0, "dimensions_of_bonding": 2, "is_polar": false, "nearest_neighbours_Å": {"Mn–Br": 2.58, "Li–Br": 2.67}, "neighbours": {"Li": "6 Br (2 at 2.67 and 4 at 2.74 Å) [LiBr₆ octahedron]", "Mn1 and Mn3": "6 Br at 2.68 to 2.69 Å [MnBr₆ octahedron]", "Mn2": "6 Br (2 at 2.58, 2 at 2.65 and 2 at 2.70 Å) [MnBr₆ octahedron]", "Br1 and Br3": "3 Mn at 2.68 to 2.69 Å", "Br2 and Br4": "2 Mn at 2.58 to 2.70 Å and 1 Li at 2.67 to 2.74 Å"}, "shortest_distances_of_other_pairs_Å": {"Mn–Mn": 3.78, "Li–Mn": 3.8}, "lowest_mixture_of_other_formulas": [{"formula": "MnBr2", "space_group": "P-3m1", "share_of_atoms": 0.75, "formation_energy_eV_per_atom": -1.259, "structure_is_from": "the Materials Project"}, {"formula": "Li2MnBr4", "space_group": "Cmmm", "share_of_atoms": 0.194, "formation_energy_eV_per_atom": -1.532, "structure_is_from": "the Materials Project"}, {"formula": "Br2", "share_of_atoms": 0.056}], "energy_above_that_mixture_meV_per_atom": 16}, "notes_on_the_results": {"notes": ["Through its 6 Br, Li shares edges with 6 Mn. Through their 6 Br, Mn1 and Mn3 each share edges with 6 Mn. Through its 6 Br, Mn2 shares edges with 3 Li and 3 Mn.", "The strongest bonds, judged by their lengths, form layers, and the shortest contact between those is Br–Br at 3.86 Å.", "The magnetic order is undecided, since the lowest states are too close to rank with confidence.", "Occupations of the d shells' natural orbitals, out of 1 for each spin, with U = 1.7 eV on Mn: Mn1, majority 1.00 × 3, 0.99 × 2 and minority 0.11, 0.10, 0.02 × 3; Mn2, majority 1.00 × 3, 0.99, 0.90 and minority 0.14, 0.12, 0.03 × 3; Mn3, majority 1.00 × 5 and minority 0.11, 0.10, 0.02 × 3.", "The electrons with a U may settle in several states, and this is the lowest that a search found in this cell.", "Its Fermi level lies about 0.2 eV below a gap of about 3.1 eV, with 1 hole between them for every 18 atoms.", "The crystal comes out as a metal with its U, which suits insulators: a U favours moments, and an order of charges or orbitals that would open a gap can be missed."]}, "run_times": {"relaxation_and_ground_state": ["The learned potential PET-OMat, first guess at the structure, which DFT may not use (18 atoms): 16 s on 4 vCPUs (Intel Xeon).", "r²SCAN+U+rVV10 single point, 4 runs (18 atoms, spin-polarised): from 15 s (12 k-points, light settings) to 32 s (16 k-points) on 4 vCPUs (Intel Xeon), summing to 90 s.", "r²SCAN+U+rVV10 single point, 38 runs (spin-polarised, light settings): from 12 s (18 atoms, 45 k-points) to 44 s (36 atoms, 25 k-points) on 16 vCPUs (Intel Xeon), summing to 17 min.", "r²SCAN+U+rVV10 search for the lowest filling of the orbitals, 2 runs (18 atoms, 9 k-points, spin-polarised, light settings): 43 s to 2.9 min each on 4 vCPUs (Intel Xeon).", "r²SCAN+U+rVV10 relaxation, 7 runs (spin-polarised): from 42 s (18 atoms, 105 k-points, 4 steps) to 4.7 min (36 atoms, 128 k-points, 4 steps) on 16 vCPUs, summing to 14 min.", "r²SCAN+U+rVV10 single point with band energies, 2 runs (18 atoms, 256 k-points, spin-polarised): 70 s (bands at 43 k-points) and 97 s (bands at 162 k-points) on 16 vCPUs (Intel Xeon).", "Together these used 9.5 vCPU-hours."]}}